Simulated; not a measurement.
{"formula": "In6TeO12", "space_group": "R-3", "property": "point defect", "of": {"defect": "Gd on In's site"}, "method": {"name": "r²SCAN supercell at one k-point, searched from several starting structures in PBEsol, relaxed in VASP, given its energies by single points in our DFT code, corrected for its size, and set against HSE06's band edges, with the 4f electrons of Gd held in the core, as many as Gd³⁺ has, but only in VASP", "program": "VASP 6.6.1 for the supercells' structures, with our DFT code for their energies, our DFT code for the band edges and the permittivity, and pydefect 0.10.1 for the correction", "known_error": "This sort of defect wasn't checked systematically, but donors' levels deeper than 0.1 eV were 0.4 eV from measured ones on average, and anion vacancies' 0.6 eV; any level at which the 4f shell of Gd gains or loses an electron is missing, and so is any charge that needs one, and localised holes were up to 0.8 eV too deep; formation energies were 0.5 eV off for Schottky and Frenkel pairs, nearly all in halides, and a like calculation of neutral oxygen vacancies was 0.8 eV off. All those tests but the oxygen vacancies' had VASP's energies for the supercells, and not our DFT code's. The cells weren't relaxed again in our DFT code, which would usually change the energies only slightly. A capture's relaxation and emission peak are more sensitive to that."}, "notes": ["Charges from +2 to −2 were calculated, in a supercell of 76 atoms whose images lie 9.5 Å apart. There, at one mean-value k-point, away from Γ, VASP relaxed 16 defect structures with PBEsol, and then, with r²SCAN, the best at each charge that the defect held. A relaxation stops, often at its first step in the second functional, once it is predicted to gain under 4 meV more in the first or 8 meV in the second, and that gain is counted. One that runs out of steps may have up to 50 meV left. The size correction (after Kumagai and Oba) uses a static permittivity of 14.0 to 15.0 by axis.", "An electron that might trap itself beside it wasn't sought. Only the nearest neighbours are listed, so longer bonds may be left out. HSE06 often makes so wide a gap too narrow, by a few tenths of an eV or, in the widest, by over 2 eV, so levels may lie further from one edge or both than is given, and one just inside the true gap may be missed. The edges' error also passes into the formation energies of charged states, and of those with a shallow or localised carrier.", "The remaining notes are on the crystal's structure and ground state.", "The gap of an oxide of Zn, Cd, In or tetravalent Sn in r²SCAN is often half the real one."], "values": {"host_band_gap_eV": 2.87, "stable_charges": null, "transition_levels": [{"charges": "+1/0", "above_valence_band_eV": null, "below_conduction_band_eV": null}], "formation_energy_with_fermi_level_at_valence_band_top_eV": {"+2": null, "+1": -0.12, "0": 0.54}, "formation_energy_with_fermi_level_in_mid_gap_eV": 0.54, "growth_for_these_energies": {"favours_the_defect": "most", "chemical_potentials_from_elements_at_0_K_eV": {"Gd": -7.47, "In": -2.36}, "in_equilibrium_with": ["solid In₂TeO₆ from the Materials Project", "solid Gd₂TeO₆ from the Materials Project"]}, "unpaired_electrons_outside_4f_shells": {"+1": 1, "0": 0}, "capture_of_a_carrier": {"charge_before": 1, "captures": "electron", "zero_phonon_line_eV": 2.21, "relaxation_energy_eV": 0.93, "mean_phonon_energy_meV": 49, "huang_rhys_factor": 19.1, "classical_barrier_to_nonradiative_capture_eV": 0.44, "emission_peak_if_radiative_eV": 1.28, "emission_width_at_300_K_eV": 0.58}}, "structure": {"cell": {"a": 9.479, "c": 9.016}, "sites": [["In", "18f", 0.0361, 0.2507, 0.6447], ["Te", "3a", 0, 0, 0], ["O", "18f", 0.0221, 0.2207, 0.3962], ["O", "18f", 0.0272, 0.1839, 0.8842]], "relaxed_in": "r²SCAN", "starting_structure": "a calculated one from the Materials Project"}, "ground_state": {"method": "r²SCAN", "program": "our DFT code", "energy_above_hull_meV_per_atom": 4, "magnetic_order": "none"}, "notes_on_the_results": {"notes": ["Aligned by the mean electrostatic potential, HSE06's valence-band top lies 0.75 eV below r²SCAN's, and its conduction-band bottom 0.21 eV above r²SCAN's, whose gap is 1.90 eV with the supercell's settings. These values leave out spin–orbit coupling, which hardly changes the ground state's gap. Unless it is said below, a deep level stays put while those edges move, so its depth changes by that edge's shift.", "The formation energies and levels are from single points in our DFT code with r²SCAN, at the same k-point, on the structures that VASP relaxed: the perfect cell's and the defect's at charges of +2 and 0. The elements' energies are our DFT code's too, as the chemical potentials are. The structures, the spins, the orbitals that decide which states count, the trapped hole's binding and the relaxation that follows a capture are VASP's. So are r²SCAN's own gap and band edges above, and the energy by which the perfect crystal traps a carrier, which therefore compares only roughly with the energies here. In our DFT code, Gd's seven 4f electrons are in the valence, with their spins parallel to any others.", "At the level (+1/0) the hole is localised on a pair of O that were 2.68 Å apart. Its energy is taken from the orbital that it empties, in the distorted cell with that orbital filled, since r²SCAN would spread it out, and moves with the valence-band top from r²SCAN to HSE06.", "At a charge of 0, it has 7 O at 2.20 to 2.58 Å, where In had 7 O at 2.08 to 2.70 Å. At a charge of +1 the defect has the localised hole. It is shared by two O, which close from 2.68 to 2.46 Å and hold 47% and 26% of its orbital.", "At a charge of +2 it or the atoms near it can rearrange, but the best such structure that was found didn't come out stable: it has 7 O at 2.19 to 2.48 Å, where In had 6 O at 2.08 to 2.30 Å, and lies 0.3 Å off the site, and two O have formed a bond of 1.58 Å.", "These energies put the crystal 4 meV per atom above its competing phases of other formulas, which is within the functional's error, so it is taken as level with them, which narrows the chemical potentials' range or fixes them.", "At a charge of +1 the defect can capture an electron from the conduction-band bottom, which frees 2.21 eV. The atoms then move, by 3.2 amu^½ Å in mass-weighted distance, and give 0.93 eV to phonons, so the emission peaks at 1.28 eV. Of that relaxation, 0.28 eV is the correction for the cell's size, mostly for the ions' polarisation beyond it. The motion and its forces are only those within the cell. By the forces that set off that motion, the phonons' mean energy is 49 meV, and so the Huang–Rhys factor is 19. That makes the band 0.50 eV wide at half its height in the cold, and 0.58 eV at 300 K. The two states' parabolas cross 0.44 eV up, which is the classical barrier to capture without light. Any error in HSE06's gap passes into these energies. Stiff modes rule the phonons' mean energy, so the Huang–Rhys factor is a lower bound. This isn't the light of a transition within Gd's own d or f shells, which wasn't calculated. In our tests in GaN, this method's emission peaks were 0.15 to 0.9 eV too low.", "In VASP the 4f electrons of Gd are held in the core, so any band edge, level or trapping that they would bring is left out.", "By this method a hole also traps itself in the perfect crystal, by 0.43 eV, so no more than the rest of its depth binds it to the defect.", "O₂ is taken as no richer than at 1000 K and 1 bar, and all else is at 0 K. With the Fermi level near enough to the valence-band top its energy is below zero, so it would form until it had pushed the Fermi level back.", "With two or more holes, this defect may have a lower structure than the search found, since the atoms around it can then bond or move in more ways than were tried. So the values that this is likeliest to change aren't given, and the others are for the structures that were found."]}, "run_times": {"this_property": ["Our DFT code, HSE06 single point with band energies (19 atoms, 54 k-points, bands at 2 k-points): 71 s on 16 vCPUs (AMD EPYC).", "Our DFT code, r²SCAN single point with band energies (19 atoms, 100 k-points, bands at 4 k-points): 13 s on 4 vCPUs (AMD EPYC).", "Our DFT code, r²SCAN DFPT Γ-point phonons, permittivity and Born charges with their ground state (19 atoms, 81 k-points, further k-points of its own for the field's response): 58 s on 16 vCPUs (AMD EPYC).", "pydefect, finite-size charge corrections, 21 runs: 2 to 5 s each on 4 vCPUs (AMD EPYC), summing to 67 s.", "Our DFT code, r²SCAN single point, 3 runs (76 atoms, 1 k-point): from 45 s to 1.8 min (spin-polarised, charged cell) on 4 vCPUs (Intel Xeon), summing to 4.1 min.", "Its runs, timed or not, include those on the perfect crystal, and any on an element, but not those behind its hull of competing phases."]}}